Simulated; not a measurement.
{"formula": "Li2Fe3(P2O7)2", "space_group": "P2_1/c", "property": "band gap", "method": {"name": "HSE06, without phonons or spin–orbit coupling", "program": "dft", "known_error": "In our tests on 44 magnetic insulators of 3d metals, HSE06 missed the measured gap, mostly an edge of absorption, by 0.7 eV on average, and was usually too wide."}, "notes": ["Excitations within a partly filled d shell can absorb light far below this gap.", "Coordinates of k are in the reciprocal axes of the conventional cell.", "The remaining notes are on the crystal's structure and ground state.", "r²SCAN+U can choose the wrong magnetic order, or give one to a crystal that really has none."], "caution": "The crystal's structure or ground state is in some doubt; see the notes after the results.", "values": {"band_gap_eV": 4.0, "gap_type": "direct", "valence_top_at": "zone-boundary point k = (0, 0.5, 0)", "conduction_bottom_at": "zone-boundary point k = (0, 0.5, 0)", "least_direct_gap_eV": 4.0, "sizes_of_the_largest_moments_within_atomic_spheres_μB": {"Fe": 3.48}}, "structure": {"cell": {"a": 7.319, "b": 7.884, "c": 9.459, "beta": 109.38}, "sites": [["Li", "4e", 0.2984, 0.089, 0.8721], ["Fe", "2a", 0, 0, 0], ["Fe", "4e", 0.1959, 0.1206, 0.5227], ["P", "4e", 0.115, 0.7081, 0.8035], ["P", "4e", 0.4048, 0.0424, 0.2763], ["O", "4e", 0.0177, 0.211, 0.8607], ["O", "4e", 0.0386, 0.5823, 0.8925], ["O", "4e", 0.1499, 0.6204, 0.3783], ["O", "4e", 0.2896, 0.104, 0.1179], ["O", "4e", 0.3175, 0.6404, 0.7997], ["O", "4e", 0.3842, 0.1621, 0.3952], ["O", "4e", 0.3875, 0.494, 0.2067]], "relaxed_in": "r²SCAN+U (U = 2.5 eV on Fe)", "starting_structure": "a calculated one from the Materials Project"}, "ground_state": {"method": "r²SCAN+U", "program": "dft", "energy_above_hull_meV_per_atom": 0, "band_gap_eV": 3.34, "magnetic_order": "antiferromagnetic"}, "notes_on_the_results": {"notes": ["The valence bands are as high at the zone-boundary point k = (0.5, 0.5, −0.5), to within 0.01 eV.", "The remaining notes are on the crystal's structure and ground state.", "Learned potentials relaxed some other structures of this formula and put them higher, and DFT didn't calculate them, so one may still be lower."]}, "run_times": {"this_property": ["HSE06 single point with band energies (46 atoms, 12 k-points, bands at 7 k-points, spin-polarised): 3.1 min on 16 vCPUs (AMD EPYC)."]}}